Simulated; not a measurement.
{"formula": "Ag2PdCr2O6", "space_group": "C2/m", "property": "effective masses", "method": {"name": "r²SCAN+U without spin–orbit coupling or phonons, as the bare bands' conductivity masses, averaged over each edge's carriers at 300 K", "program": "The DFT code and BoltzTraP2 26.3.1"}, "notes": ["A carrier's mass is the harmonic mean over directions.", "The distance to the next band is the least at one k-point, among the states within 0.1 eV of the edge.", "The moments are held in their order, which a real crystal may have lost at 300 K. Another order, even of nearly the same energy, can halve or double a heavy mass.", "These masses can depend strongly on the U, and with the same U two codes differed by a quarter in one of our tests. Real carriers in such a crystal may hop as small polarons, which are left out.", "Coordinates of k are in the reciprocal axes of the conventional cell.", "The remaining notes are on the crystal's structure and ground state.", "In our tests on oxides, the gap in r²SCAN with a U missed measured ones by 0.5 eV on average, and was about as often too wide as too narrow.", "r²SCAN+U can choose the wrong magnetic order, or give one to a crystal that really has none."], "caution": "Some of these results are doubtful; see the notes after them.", "values": {"electron_mass_mₑ": 1.3, "electron_masses_by_direction_mₑ": {"at 10° from c": 0.81, "along b": 1.7, "at 10° from the normal to the bc plane": 1.8}, "electron_density_of_states_mass_mₑ": 2.0, "effective_density_of_conduction_states_at_300_K_per_cm3": 7.2e+19, "conduction_bottom_at": "near k = (0.29, 1, −0.43)", "distance_to_the_next_conduction_band_of_its_spin_eV": 0.42, "hole_mass_mₑ": 3.2, "hole_masses_by_direction_mₑ": {"along a": 2.0, "along b": 3.2, "normal to the ab plane": 7.6}, "hole_density_of_states_mass_mₑ": 3.2, "effective_density_of_valence_states_at_300_K_per_cm3": 1.5e+20, "valence_top_at": "zone-boundary point k = (0, 0, 0.5)", "distance_to_the_next_valence_band_of_its_spin_eV": 0.26}, "structure": {"cell": {"a": 5.185, "b": 8.944, "c": 6.387, "beta": 104.16}, "sites": [["Ag", "4g", 0, 0.1656, 0], ["Pd", "2c", 0, 0, 0.5], ["Cr", "4h", 0, 0.3384, 0.5], ["O", "4i", 0.3851, 0, 0.6625], ["O", "8j", 0.1191, 0.1685, 0.3366]], "relaxed_in": "r²SCAN+U (U = 1 eV on Cr)", "starting_structure": "a calculated one from the Alexandria database"}, "ground_state": {"method": "r²SCAN+U", "program": "dft", "energy_above_hull_meV_per_atom": 43, "magnetic_order": "antiferromagnetic"}, "notes_on_the_results": {"notes": ["The gap of these bands, 1.13 eV, is well under HSE06's, 2.28, but HSE06 can overstate the gaps of such compounds, so either may be the nearer."], "on_the_method": {"known_error": "We have no test on magnets or on bands as narrow as its holes', whose masses depend strongly on the functional and the U, and whose real carriers often hop as small polarons."}}, "run_times": {"this_property": ["r²SCAN+U single point with band energies, 6 runs (11 atoms, 252 k-points, spin-polarised): from 15 s (bands at 1 k-point) to 44 s (bands at 320 k-points) on 16 vCPUs (AMD EPYC), summing to 3.2 min.", "BoltzTraP2, band interpolation and Boltzmann transport (11 atoms, 10 bands, 603 irreducible k-points): 10 s on 4 vCPUs (AMD EPYC).", "Together these used 52 vCPU-minutes."]}}